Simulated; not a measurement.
{"formula": "YF3", "space_group": "P6_3cm", "property": "piezoelectric response", "method": {"name": "r²SCAN, from the Berry phases and stresses of strained cells, the Born charges and the vibrations at Γ, at 0 K", "program": "dft", "known_error": "In our tests of r²SCAN on three crystals like wurtzite, d₃₃ was 2 to 20% from the measured one, and a soft crystal's coefficients, or those whose electrons' and atoms' parts largely cancel, can be much further off."}, "notes": ["The remaining notes are on the crystal's structure and ground state.", "The gap of a halide in r²SCAN is typically 25 to 35% too narrow, by our tests."], "values": {"largest_longitudinal_e_C_per_m2": null, "largest_longitudinal_d_pC_per_N": null, "largest_shear_d_pC_per_N": null, "size_of_hydrostatic_d_pC_per_N": null, "largest_longitudinal_g_mV_m_per_N": null, "largest_thickness_coupling_k2_percent": null, "largest_shear_thickness_coupling_k2_percent": null, "largest_clamped_film_e31f_C_per_m2": null, "largest_harvesting_figure_GPa": null, "e_C_per_m2": null, "d_pC_per_N": null}, "structure": {"cell": {"a": 6.763, "c": 6.949}, "sites": [["Y", "6c", 0.3245, 0, 0], ["F", "2a", 0, 0, 0.0734], ["F", "4b", "1/3", "2/3", 0.4561], ["F", "6c", 0.2716, 0, 0.3311], ["F", "6c", 0.3852, 0, 0.6737]], "relaxed_in": "r²SCAN", "starting_structure": "a guess, made by putting other elements into another crystal's structure, and relaxing or resizing it with learned potentials"}, "ground_state": {"method": "r²SCAN", "program": "dft", "energy_above_hull_meV_per_atom": 29, "magnetic_order": "none"}, "notes_on_the_results": {"notes": ["No reliable coefficients were found. A vibration at Γ is imaginary, at 49i cm⁻¹, so in r²SCAN the crystal would distort, unless zero-point motion or heat holds it. The response to a strain is given only at a minimum. That vibration's kinetic energy is 77% F and 23% Y. Moving the atoms along the vibration at 49i cm⁻¹ would lower the space group to P3c1.", "The remaining notes are on the crystal's structure and ground state.", "The crystal lies 29 meV per atom above another structure of this formula, a measured one (COD 4124705) in space group Pnma."]}, "run_times": {"this_property": ["r²SCAN DFPT Γ-point phonons, permittivity and Born charges with their ground state (24 atoms, 4×4×4 k-mesh, further k-points of its own for the field's response): 95 s on 16 vCPUs (Intel Xeon)."]}}